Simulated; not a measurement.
{"series": "Sn on In in InN", "what_changes": "the dopant's concentration, and with it the shape of its ordered array", "about": "These values are gathered from the members' own records, and the series may have further members that aren't given here. A pair of members is compared in the methods that have both. The methods disagree on it if two put it in opposite orders, each by more than any stated margin, and it's otherwise too close to tell if one is within that margin. Signs are counted likewise. A percentage is null where the mean size is within the margin. Agreement between methods doesn't show that they're right.", "quantities": [{"quantity": "free electrons for each dopant, with holes negative", "methods_and_checks": ["Plane-wave PAW calculations in VASP 6.6.1 (our patched build) of ordered supercells with the undoped lattice, on r²SCAN's structures (with rVV10 in a layered host), with no spin–orbit coupling. Our own script unfolds their bands onto the host's."], "members": [{"member": "1.39% of the In sites (4.5×10²⁰ cm⁻³)", "note": "In r²SCAN a band edge isn't well defined.", "r²SCAN": 1.0, "TASK": 1.0, "LAK": 1.0}, {"member": "2.78% of the In sites (8.9×10²⁰ cm⁻³)", "note": "In r²SCAN a band edge isn't well defined.", "HSE06": 1.0, "r²SCAN": 1.0, "TASK": 1.0, "LAK": 1.0}, {"member": "6.25% of the In sites (2.0×10²¹ cm⁻³)", "note": "In r²SCAN a band edge isn't well defined.", "HSE06": 1.0, "r²SCAN": 1.0, "TASK": 1.0, "LAK": 1.0}], "agreement": {"margin": 0.15, "all methods": {"on_each_member's_sign": {"agree": 3, "disagree": 0}, "on_each_pair's_order": {"agree": 0, "disagree": 0, "too_close_to_tell": 3}}, "TASK against r²SCAN": {"on_each_member's_sign": {"agree": 3, "disagree": 0}, "on_each_pair's_order": {"agree": 0, "disagree": 0, "too_close_to_tell": 3}, "mean_difference": 0.0, "mean_absolute_difference_as_percent_of_the_mean_size": 0.0, "mean_absolute_difference_in_changes_between_members_as_percent_of_their_mean_size": null}, "LAK against r²SCAN": {"on_each_member's_sign": {"agree": 3, "disagree": 0}, "on_each_pair's_order": {"agree": 0, "disagree": 0, "too_close_to_tell": 3}, "mean_difference": 0.0, "mean_absolute_difference_as_percent_of_the_mean_size": 0.0, "mean_absolute_difference_in_changes_between_members_as_percent_of_their_mean_size": null}, "HSE06 against r²SCAN": {"on_each_member's_sign": {"agree": 2, "disagree": 0}, "on_each_pair's_order": {"agree": 0, "disagree": 0, "too_close_to_tell": 1}, "mean_difference": 0.0, "mean_absolute_difference_as_percent_of_the_mean_size": 0.0, "mean_absolute_difference_in_changes_between_members_as_percent_of_their_mean_size": null}}}, {"quantity": "the change in the gap between the host's band edges, at the undoped lattice, in eV", "methods_and_checks": ["Plane-wave PAW calculations in VASP 6.6.1 (our patched build) of ordered supercells with the undoped lattice, on r²SCAN's structures (with rVV10 in a layered host), with no spin–orbit coupling. Our own script unfolds their bands onto the host's. None of these functionals has the carriers' dynamical screening, which narrows a real doped crystal's gap, and only the hybrid has part of their exchange. The gap's narrowing by carriers missed our check: for Si in β-Ga₂O₃ and Zn in GaAs, HSE06 gave only about 12% of that inferred from measurements, and the meta-GGAs about 5%. For 11 isovalent dopants in tetrahedral hosts and In₂O₃, HSE06's change of gap, with the lattice free, always had the measured sign, and a median error of 0.02 eV, or 18% (15 to 34% in the meta-GGAs). It missed our check on the differences between one host's dopants. The array's shape matters. For 147 dopants in two shapes of cell, scaled to one concentration, r²SCAN's change of gap differed by a median of 0.012 eV (28% of it), and for one in ten by over 0.04 eV, or more than its own size. The edges are the host's own, at Γ and at Γ, and each is the mean of any states that the dopant splits, at one k-point of the cell. Its own states, a split-off one or another valley may lie further into the gap."], "members": [{"member": "1.39% of the In sites (4.5×10²⁰ cm⁻³)", "note": "In r²SCAN a band edge isn't well defined.", "TASK": -0.033, "LAK": -0.018}, {"member": "2.78% of the In sites (8.9×10²⁰ cm⁻³)", "note": "In r²SCAN a band edge isn't well defined.", "HSE06": -0.11, "TASK": -0.073, "LAK": -0.046}, {"member": "6.25% of the In sites (2.0×10²¹ cm⁻³)", "note": "In r²SCAN a band edge isn't well defined.", "HSE06": -0.263, "TASK": -0.189, "LAK": -0.132}], "agreement": {"margin": 0.01, "all methods": {"on_each_member's_sign": {"agree": 3, "disagree": 0}, "on_each_pair's_order": {"agree": 3, "disagree": 0}}, "LAK against TASK": {"on_each_member's_sign": {"agree": 3, "disagree": 0}, "on_each_pair's_order": {"agree": 3, "disagree": 0}, "mean_difference": 0.033, "mean_absolute_difference_as_percent_of_the_mean_size": 33.6, "mean_absolute_difference_in_changes_between_members_as_percent_of_their_mean_size": 26.9}, "HSE06 against TASK": {"on_each_member's_sign": {"agree": 2, "disagree": 0}, "on_each_pair's_order": {"agree": 1, "disagree": 0}, "mean_difference": -0.0555, "mean_absolute_difference_as_percent_of_the_mean_size": 42.4, "mean_absolute_difference_in_changes_between_members_as_percent_of_their_mean_size": 31.9}}}, {"quantity": "the Fermi level's depth into the conduction band, in eV", "methods_and_checks": ["Plane-wave PAW calculations in VASP 6.6.1 (our patched build) of ordered supercells with the undoped lattice, on r²SCAN's structures (with rVV10 in a layered host), with no spin–orbit coupling. Our own script unfolds their bands onto the host's. The rise of the absorption edge, or of the Fermi level over the valence edge, missed our check: for 10 donors in oxides and GaN, HSE06's was always above the measured one, by a median of 0.24 eV, or 82%, and the meta-GGAs' by 0.23 to 0.29 eV. It had the right order in 39 of the 41 pairs of one lab's samples that differ by over 0.05 eV. Between two shapes of cell, for 120 donors and acceptors in r²SCAN, the dopant's effect on the Fermi level differed by a median of 0.006 eV (2% of its depth), and for one in ten by over 0.04 eV (9%). Its effect on the mass differed by under 4% of the mass for nine in ten."], "members": [{"member": "1.39% of the In sites (4.5×10²⁰ cm⁻³)", "note": "In r²SCAN a band edge isn't well defined.", "TASK": 1.177, "LAK": 1.179}, {"member": "2.78% of the In sites (8.9×10²⁰ cm⁻³)", "note": "In r²SCAN a band edge isn't well defined.", "HSE06": 1.593, "TASK": 1.54, "LAK": 1.521}, {"member": "6.25% of the In sites (2.0×10²¹ cm⁻³)", "note": "In r²SCAN a band edge isn't well defined.", "HSE06": 2.166, "TASK": 2.078, "LAK": 2.023}], "agreement": {"margin": 0.03, "all methods": {"on_each_member's_sign": {"agree": 3, "disagree": 0}, "on_each_pair's_order": {"agree": 3, "disagree": 0}}, "LAK against TASK": {"on_each_member's_sign": {"agree": 3, "disagree": 0}, "on_each_pair's_order": {"agree": 3, "disagree": 0}, "mean_difference": -0.024, "mean_absolute_difference_as_percent_of_the_mean_size": 1.6, "mean_absolute_difference_in_changes_between_members_as_percent_of_their_mean_size": 6.3}, "HSE06 against TASK": {"on_each_member's_sign": {"agree": 2, "disagree": 0}, "on_each_pair's_order": {"agree": 1, "disagree": 0}, "mean_difference": 0.0705, "mean_absolute_difference_as_percent_of_the_mean_size": 3.9, "mean_absolute_difference_in_changes_between_members_as_percent_of_their_mean_size": 6.5}}}, {"quantity": "the electrons' optical mass, in free electron masses", "methods_and_checks": ["Plane-wave PAW calculations in VASP 6.6.1 (our patched build) of ordered supercells with the undoped lattice, on r²SCAN's structures (with rVV10 in a layered host), with no spin–orbit coupling. Our own script unfolds their bands onto the host's. The masses missed our check against measured plasma energies: for 10 pairs of host and dopant, HSE06's median error was 32%, and the meta-GGAs' 19 to 34%. In HSE06, Mo in In₂O₃ got no mass, and counts as a miss. P in Ge was within 1%, Sn in In₂O₃ about 10% too light, C in GaAs 45% too heavy, and Nb in SrTiO₃ 65% too light. Two labs' masses for Al in ZnO themselves differ by a factor of 1.8. Between two shapes of cell, for 120 donors and acceptors in r²SCAN, the dopant's effect on the Fermi level differed by a median of 0.006 eV (2% of its depth), and for one in ten by over 0.04 eV (9%). Its effect on the mass differed by under 4% of the mass for nine in ten."], "members": [{"member": "1.39% of the In sites (4.5×10²⁰ cm⁻³)", "note": "In r²SCAN a band edge isn't well defined.", "r²SCAN": 0.334, "TASK": 0.308, "LAK": 0.325}, {"member": "2.78% of the In sites (8.9×10²⁰ cm⁻³)", "note": "In r²SCAN a band edge isn't well defined.", "HSE06": 0.38, "r²SCAN": 0.427, "TASK": 0.391, "LAK": 0.413}, {"member": "6.25% of the In sites (2.0×10²¹ cm⁻³)", "note": "In r²SCAN a band edge isn't well defined.", "HSE06": 0.512, "r²SCAN": 0.576, "TASK": 0.525, "LAK": 0.555}], "agreement": {"margin": 0.04, "all methods": {"on_each_member's_sign": {"agree": 3, "disagree": 0}, "on_each_pair's_order": {"agree": 3, "disagree": 0}}, "TASK against r²SCAN": {"on_each_member's_sign": {"agree": 3, "disagree": 0}, "on_each_pair's_order": {"agree": 3, "disagree": 0}, "mean_difference": -0.0377, "mean_absolute_difference_as_percent_of_the_mean_size": 8.5, "mean_absolute_difference_in_changes_between_members_as_percent_of_their_mean_size": 10.3}, "LAK against r²SCAN": {"on_each_member's_sign": {"agree": 3, "disagree": 0}, "on_each_pair's_order": {"agree": 3, "disagree": 0}, "mean_difference": -0.0147, "mean_absolute_difference_as_percent_of_the_mean_size": 3.3, "mean_absolute_difference_in_changes_between_members_as_percent_of_their_mean_size": 5.0}, "HSE06 against r²SCAN": {"on_each_member's_sign": {"agree": 2, "disagree": 0}, "on_each_pair's_order": {"agree": 1, "disagree": 0}, "mean_difference": -0.0555, "mean_absolute_difference_as_percent_of_the_mean_size": 11.1, "mean_absolute_difference_in_changes_between_members_as_percent_of_their_mean_size": 11.4}}}, {"quantity": "the electrons' optical mass over that of the undoped host's rigid bands with as many, less one, in %", "methods_and_checks": ["Plane-wave PAW calculations in VASP 6.6.1 (our patched build) of ordered supercells with the undoped lattice, on r²SCAN's structures (with rVV10 in a layered host), with no spin–orbit coupling. Our own script unfolds their bands onto the host's. Between two shapes of cell, for 120 donors and acceptors in r²SCAN, the dopant's effect on the Fermi level differed by a median of 0.006 eV (2% of its depth), and for one in ten by over 0.04 eV (9%). Its effect on the mass differed by under 4% of the mass for nine in ten."], "members": [{"member": "1.39% of the In sites (4.5×10²⁰ cm⁻³)", "note": "In r²SCAN a band edge isn't well defined.", "r²SCAN": 0.0, "TASK": 0.0, "LAK": 0.0}, {"member": "2.78% of the In sites (8.9×10²⁰ cm⁻³)", "note": "In r²SCAN a band edge isn't well defined.", "HSE06": -1.0, "r²SCAN": 0.0, "TASK": 0.0, "LAK": 0.0}, {"member": "6.25% of the In sites (2.0×10²¹ cm⁻³)", "note": "In r²SCAN a band edge isn't well defined.", "HSE06": -2.0, "r²SCAN": 0.0, "TASK": 0.0, "LAK": 0.0}], "agreement": {"margin": 8.0, "all methods": {"on_each_member's_sign": {"agree": 0, "disagree": 0, "too_close_to_tell": 3}, "on_each_pair's_order": {"agree": 0, "disagree": 0, "too_close_to_tell": 3}}, "TASK against r²SCAN": {"on_each_member's_sign": {"agree": 0, "disagree": 0, "too_close_to_tell": 3}, "on_each_pair's_order": {"agree": 0, "disagree": 0, "too_close_to_tell": 3}, "mean_difference": 0.0, "mean_absolute_difference_as_percent_of_the_mean_size": null, "mean_absolute_difference_in_changes_between_members_as_percent_of_their_mean_size": null}, "LAK against r²SCAN": {"on_each_member's_sign": {"agree": 0, "disagree": 0, "too_close_to_tell": 3}, "on_each_pair's_order": {"agree": 0, "disagree": 0, "too_close_to_tell": 3}, "mean_difference": 0.0, "mean_absolute_difference_as_percent_of_the_mean_size": null, "mean_absolute_difference_in_changes_between_members_as_percent_of_their_mean_size": null}, "HSE06 against r²SCAN": {"on_each_member's_sign": {"agree": 0, "disagree": 0, "too_close_to_tell": 2}, "on_each_pair's_order": {"agree": 0, "disagree": 0, "too_close_to_tell": 1}, "mean_difference": -1.5, "mean_absolute_difference_as_percent_of_the_mean_size": null, "mean_absolute_difference_in_changes_between_members_as_percent_of_their_mean_size": null}}}, {"quantity": "the rise of the vertical absorption edge with electrons, at the undoped lattice, in eV", "methods_and_checks": ["Plane-wave PAW calculations in VASP 6.6.1 (our patched build) of ordered supercells with the undoped lattice, on r²SCAN's structures (with rVV10 in a layered host), with no spin–orbit coupling. Our own script unfolds their bands onto the host's. None of these functionals has the carriers' dynamical screening, which narrows a real doped crystal's gap, and only the hybrid has part of their exchange. The rise of the absorption edge, or of the Fermi level over the valence edge, missed our check: for 10 donors in oxides and GaN, HSE06's was always above the measured one, by a median of 0.24 eV, or 82%, and the meta-GGAs' by 0.23 to 0.29 eV. It had the right order in 39 of the 41 pairs of one lab's samples that differ by over 0.05 eV."], "members": [{"member": "1.39% of the In sites (4.5×10²⁰ cm⁻³)", "note": "In r²SCAN a band edge isn't well defined.", "r²SCAN": 1.337, "TASK": 1.247, "LAK": 1.258}, {"member": "2.78% of the In sites (8.9×10²⁰ cm⁻³)", "note": "In r²SCAN a band edge isn't well defined.", "HSE06": 1.65, "r²SCAN": 1.698, "TASK": 1.628, "LAK": 1.627}, {"member": "6.25% of the In sites (2.0×10²¹ cm⁻³)", "note": "In r²SCAN a band edge isn't well defined.", "HSE06": 2.187, "r²SCAN": 2.208, "TASK": 2.161, "LAK": 2.15}], "agreement": {"margin": 0.03, "all methods": {"on_each_member's_sign": {"agree": 3, "disagree": 0}, "on_each_pair's_order": {"agree": 3, "disagree": 0}}, "TASK against r²SCAN": {"on_each_member's_sign": {"agree": 3, "disagree": 0}, "on_each_pair's_order": {"agree": 3, "disagree": 0}, "mean_difference": -0.069, "mean_absolute_difference_as_percent_of_the_mean_size": 3.9, "mean_absolute_difference_in_changes_between_members_as_percent_of_their_mean_size": 4.9}, "LAK against r²SCAN": {"on_each_member's_sign": {"agree": 3, "disagree": 0}, "on_each_pair's_order": {"agree": 3, "disagree": 0}, "mean_difference": -0.0693, "mean_absolute_difference_as_percent_of_the_mean_size": 4.0, "mean_absolute_difference_in_changes_between_members_as_percent_of_their_mean_size": 2.4}, "HSE06 against r²SCAN": {"on_each_member's_sign": {"agree": 2, "disagree": 0}, "on_each_pair's_order": {"agree": 1, "disagree": 0}, "mean_difference": -0.0345, "mean_absolute_difference_as_percent_of_the_mean_size": 1.8, "mean_absolute_difference_in_changes_between_members_as_percent_of_their_mean_size": 5.3}}}, {"quantity": "the lattice's mean linear strain over the dopants' density, in Å³", "methods_and_checks": ["r²SCAN in VASP 6.6.1 (our patched build): the stress of an ordered supercell, relaxed at the undoped lattice, over the host's stiffness. Against measured lattices, for 17 dopants in Si, Ge, diamond, GaAs, GaSb and two oxides, the median error in the strain over the dopants' density was 0.25 Å³, or 9%, with every sign right, which passed our check. In those oxides, Nb's in SrTiO₃ was 1% too large, and Sn's in In₂O₃ 37% too small. It has no layered host."], "members": [{"member": "1.39% of the In sites (4.5×10²⁰ cm⁻³)", "note": "In r²SCAN a band edge isn't well defined.", "r²SCAN": 0.67}, {"member": "2.78% of the In sites (8.9×10²⁰ cm⁻³)", "note": "In r²SCAN a band edge isn't well defined.", "r²SCAN": 0.62}, {"member": "6.25% of the In sites (2.0×10²¹ cm⁻³)", "note": "In r²SCAN a band edge isn't well defined.", "r²SCAN": 0.65}]}]}